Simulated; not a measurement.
{"formula": "PbBrF", "space_group": "P4/nmm", "property": "spin–orbit splittings at the band edges", "method": {"name": "r²SCAN with spin–orbit coupling", "program": "dft", "known_error": "In our tests on 11 semiconductors with no atom heavier than tellurium, r²SCAN's split-off energies were typically 5% under the measured ones (in Carrier and Wei, arXiv:cond-mat/0403409), while its gaps are usually too narrow, and its spin splittings have had only one test against measurement (Sakano et al., arXiv:1205.3005)."}, "notes": ["The bands, and so the gap, were made self-consistent with spin–orbit coupling, with no atom moved.", "The crystal has an inversion, which with time reversal keeps every level twofold, so no band's spins are split.", "The remaining notes are on the crystal's structure and ground state.", "Without spin–orbit coupling, the gap in r²SCAN of a halide of Tl or Pb is typically about 10% too narrow.", "With spin–orbit coupling a gap in r²SCAN is usually too narrow, so it needn't be nearer the real one than the gap without."], "structure": {"origin_choice": 2, "cell": {"a": 4.177, "c": 7.746}, "sites": [["Pb", "2c", 0.25, 0.25, 0.1886], ["Br", "2c", 0.25, 0.25, 0.6535], ["F", "2a", 0.75, 0.25, 0]], "relaxed_in": "r²SCAN", "starting_structure": "a measured one from the Crystallography Open Database"}, "values": {"r²SCAN_gap_without_the_coupling_eV": 2.97, "r²SCAN_gap_with_the_coupling_eV": 2.64, "valence_top_at": "Z", "conduction_bottom_at": "Z", "valence_spin_splitting_meV": 0, "valence_spin_splitting_coefficient_α_eV_Å": 0, "conduction_spin_splitting_meV": 0, "conduction_spin_splitting_coefficient_α_eV_Å": 0}, "ground_state": {"method": "r²SCAN", "program": "dft", "energy_above_hull_meV_per_atom": 0, "magnetic_order": "none"}, "notes_on_the_results": {"notes": ["Without the coupling, the valence edge at Z has three levels within 798 meV. With it, the second pair of levels there lies 676 meV lower than the first, and the third 1.11 eV lower. The closest fit to one threefold level has a split-off energy of 548 meV. That doesn't count as a value, since levels so far apart may be unrelated, and fit by chance.", "Without the coupling, the conduction edge isn't a threefold level that lies clear of the other bands, so it gets no split-off energy."]}, "run_times": {"this_property": ["r²SCAN+SOC single point with band energies (6 atoms, 64 k-points, with a search for the band edges over many further k-points): 6 s on 16 vCPUs (AMD EPYC)."]}}